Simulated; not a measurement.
{"formula": "V6Mo5Pt", "space_group": "Immm", "property": "plasma frequency and Fermi velocity", "method": {"name": "r²SCAN", "program": "The DFT code and BoltzTraP2 26.3.1", "known_error": "In our tests on 28 metals, its plasma frequencies missed the measured ones by 13% in the median and were mostly too high, most of all in the magnets Fe and FeSn, at 1.7 and 2.6 times the measured."}, "notes": ["BoltzTraP2 interpolated the bands from 1331 irreducible k-points. The sums over the Fermi surface are at 300 K, without spin–orbit coupling. The plasma frequency is Drude's, unscreened. All electrons are taken to have one mean free path λ, which isn't calculated. Correlations that make electrons heavier are left out."], "values": {"plasma_frequency_eV": 4.54, "rms_fermi_velocity_1e5_m_per_s": 4.84, "resistivity_times_mean_free_path_1e-16_ohm_m2": 12.4, "lowest_plasma_frequency_eV": 4.37, "highest_plasma_frequency_eV": 4.85, "resistivity_times_mean_free_path_along_best_axis_1e-16_ohm_m2": 11.3, "resistivity_times_mean_free_path_along_worst_axis_1e-16_ohm_m2": 13.8}, "structure": {"cell": {"a": 4.317, "b": 6.096, "c": 12.977}, "sites": [["V", "4g", 0, 0.2405, 0], ["V", "8l", 0, 0.2541, 0.3307], ["Mo", "2b", 0, 0.5, 0.5], ["Mo", "4i", 0, 0, 0.1676], ["Mo", "4j", 0.5, 0, 0.3373], ["Pt", "2c", 0.5, 0.5, 0]], "relaxed_in": "r²SCAN", "starting_structure": "a calculated one from the Alexandria database"}, "ground_state": {"method": "r²SCAN", "program": "dft", "energy_above_hull_meV_per_atom": 4, "magnetic_order": "none"}, "notes_on_the_results": {"notes": ["The plasma frequency is 4.85 eV along b, 4.40 along a and 4.37 along c, with a root mean square of 4.54. On their own k-mesh, these sums have 0.48 states per eV and atom at the Fermi level.", "The resistivity times λ is 11.3 × 10⁻¹⁶ Ω m² along b, 12.5 along a and 13.8 along c, with a harmonic mean of 12.4."]}, "run_times": {"this_property": ["r²SCAN single point with band energies, 8 runs (12 atoms, 243 k-points): from 9 s (bands at 93 k-points) to 34 s (bands at 484 k-points) on 16 vCPUs, summing to 2.6 min.", "BoltzTraP2, band interpolation and Boltzmann transport, 4 runs (12 atoms, 9 bands): from 6 s (93 irreducible k-points) to 14 s (1,331 irreducible k-points) on 4 vCPUs (AMD EPYC), summing to 33 s.", "Together these used 43 vCPU-minutes."]}}